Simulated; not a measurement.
{"material": "amorphous Al₀.₅Hf₀.₅O₁.₂₇N₀.₃₂ on InSb", "family": "amorphous insulators on silicon, germanium and other cubic channels", "design": {"channel": "InSb", "host": "Al", "guest": "Hf", "share": 0.5, "nitrogen": 0.2}, "what": "one periodic stack of amorphous Al₀.₅Hf₀.₅O₁.₂₇N₀.₃₂ and InSb(001), with two interfaces", "formula": "Al38Hf38In48N26O106Sb40", "method": "A stack is periodic, with two abrupt interfaces on InSb(001), and has no native oxide, interlayer, hydrogen or fixed charge. Both of the channel's faces end in In. The insulator has just enough extra anions to take the electrons of the faces' cut bonds. The insulator was melted and quenched between the faces by the learned potential PET-MAD, with every mass set to 25 u, under restraints that keep the channel whole, its back bonds free of anions, the anions apart and the film unpolarised. Then r²SCAN relaxed it for up to about eight steps at one k-point, with the channel's inner planes held, and lined up the two sides by the potentials at their atoms. The insulator's edges are medians over 6 cells of the glass alone, which PET-MAD quenched and r²SCAN relaxed. They are from PBE0 with 1/ε∞ of exact exchange, in one snapshot of PET-MAD's zero-point and 300 K vibrations. The channel's edges are HSE06's at r²SCAN's lattice, with the valence edge raised as spin–orbit coupling raises r²SCAN's. The code is our DFT code, but for the channel's lattice and spin–orbit shift and the glass's ε∞, which are VASP's.", "check_against_measurements": {"summary": "This method failed its check, against internal photoemission from one group on 12 channels and photoemission from seven groups on silicon. Between channels, a change in the insulator's conduction edge over the channel's valence edge was 0.68 eV off (root mean square), where 0.5 was allowed and predicting no change gives 0.70. A change of insulator was 0.69 eV off for electrons, against 0.64, and 0.87 for holes, against 0.92. Without silica, both were about twice as far off as predicting no change. Against internal photoemission, the conduction edges of insulators other than silica lay 0.5 eV too low on silicon, on average, and 0.5 eV too high on germanium. Barriers for holes were 0.7 eV too high on average, and Al₂O₃'s and HfO₂'s on silicon 0.9 to 2.3 eV too high. Nine of the alloy channels weren't compared, SiGe among them. The channel's gap, which the barrier for electrons subtracts, is unchecked, as are the density, the permittivity and the bonds.", "properties": {}}, "caveats": ["The potential feels no long-range field, and it sets where the ions near the interface end up, and so the interface's dipole. Melting eight pairs again in r²SCAN moved their mean barriers by up to 0.7 eV, and the standard errors leave that out.", "A stack has a gap if r²SCAN gives it over 0.3 eV at its one k-point. The others are averaged in, and the mean is unsound if they are the majority.", "By our own rule, a cell is partly crystallised if its cations' strongest Bragg peak is over half a perfect crystal's. Glassy ones have 0.15 to 0.4 of it, and some lie between.", "The hybrid's gaps of these glasses can miss those of real films by about 2 eV either way. Silica's is 9.9 eV against a measured 8.9 (Afanas'ev and Stesmans, 2000)."], "caution": "Some of these results are doubtful; see the notes after them.", "against_photoemission": "This very pair wasn't compared. In the check's Al₂O₃ on InSb, the insulator's conduction edge over the channel's valence edge is 0.12 eV above one group's measured value, and the barrier for holes is 0.94 eV above what follows from that group's gap of the insulator. Nitrogen moves the valence edge, and this design may miss by another amount.", "this_stack": {"electron_barrier_ev": 2.833, "hole_barrier_ev": 2.664, "r2scan_gap_at_one_k_point_ev": 0.904}, "mean_of_all_stacks": {"electron_barrier_ev": 2.997, "hole_barrier_ev": 2.497, "percent_with_a_gap": 90.0}, "partly_crystallised": false, "strongest_bragg_peak_of_the_cations": 0.091, "mean_atom_of_the_channel_faces": {"bonds_to_insulator_anions": 2.5, "bonds_to_insulator_cations": 0.375, "bonds_along_the_face": 0.0, "share_with_under_four_bonds": 0.0}, "largest_force_left_ev_angstrom": 0.131, "quench_ps": 13.8, "structure_from_learned_potential": {"lattice_angstrom": [[13.113, 0.0, 0.0], [0.0, 13.113, 0.0], [0.0, 0.0, 33.89]], "sites_fractional": [["In", 0.0129, 0.0196, 0.4713], ["In", 0.2051, 0.2283, 0.4737], ["In", 0.9991, 0.455, 0.5129], ["In", 0.3113, 0.7647, 0.4874], ["In", 0.5407, 0.0182, 0.4702], ["In", 0.7784, 0.253, 0.4901], ["In", 0.5322, 0.5431, 0.4884], ["In", 0.7932, 0.7902, 0.4767], ["Sb", 0.1121, 0.3957, 0.4388], ["Sb", 0.3756, 0.1295, 0.4337], ["Sb", 0.1414, 0.8664, 0.4388], ["Sb", 0.3863, 0.6223, 0.4337], ["Sb", 0.6369, 0.3839, 0.4447], ["Sb", 0.8785, 0.1418, 0.4279], ["Sb", 0.6402, 0.8723, 0.4257], ["Sb", 0.8944, 0.6171, 0.446], ["In", 0.0091, 0.263, 0.3845], ["In", 0.2504, 0.9978, 0.3875], ["In", 0.0034, 0.749, 0.3907], ["In", 0.2494, 0.5009, 0.387], ["In", 0.5087, 0.2617, 0.3905], ["In", 0.7602, 0.0104, 0.3829], ["In", 0.4991, 0.7495, 0.3842], ["In", 0.7569, 0.5074, 0.3915], ["Sb", 0.125, 0.125, 0.3386], ["Sb", 0.375, 0.375, 0.3386], ["Sb", 0.125, 0.625, 0.3386], ["Sb", 0.375, 0.875, 0.3386], ["Sb", 0.625, 0.125, 0.3386], ["Sb", 0.875, 0.375, 0.3386], ["Sb", 0.625, 0.625, 0.3386], ["Sb", 0.875, 0.875, 0.3386], ["In", 0.0, 0.0, 0.2902], ["In", 0.25, 0.25, 0.2902], ["In", 0.0, 0.5, 0.2902], ["In", 0.25, 0.75, 0.2902], ["In", 0.5, 0.0, 0.2902], ["In", 0.75, 0.25, 0.2902], ["In", 0.5, 0.5, 0.2902], ["In", 0.75, 0.75, 0.2902], ["Sb", 0.125, 0.375, 0.2418], ["Sb", 0.375, 0.125, 0.2418], ["Sb", 0.125, 0.875, 0.2418], ["Sb", 0.375, 0.625, 0.2418], ["Sb", 0.625, 0.375, 0.2418], ["Sb", 0.875, 0.125, 0.2418], ["Sb", 0.625, 0.875, 0.2418], ["Sb", 0.875, 0.625, 0.2418], ["In", 0.0, 0.25, 0.1935], ["In", 0.25, 0.0, 0.1935], ["In", 0.0, 0.75, 0.1935], ["In", 0.25, 0.5, 0.1935], ["In", 0.5, 0.25, 0.1935], ["In", 0.75, 0.0, 0.1935], ["In", 0.5, 0.75, 0.1935], ["In", 0.75, 0.5, 0.1935], ["Sb", 0.125, 0.125, 0.1451], ["Sb", 0.375, 0.375, 0.1451], ["Sb", 0.125, 0.625, 0.1451], ["Sb", 0.375, 0.875, 0.1451], ["Sb", 0.625, 0.125, 0.1451], ["Sb", 0.875, 0.375, 0.1451], ["Sb", 0.625, 0.625, 0.1451], ["Sb", 0.875, 0.875, 0.1451], ["In", 0.9972, 0.0016, 0.098], ["In", 0.248, 0.2537, 0.0962], ["In", 0.9983, 0.5048, 0.0975], ["In", 0.2397, 0.7566, 0.098], ["In", 0.5051, 0.9982, 0.0958], ["In", 0.743, 0.2535, 0.0947], ["In", 0.4917, 0.5068, 0.0945], ["In", 0.7465, 0.7538, 0.0964], ["Sb", 0.1369, 0.3979, 0.0497], ["Sb", 0.3729, 0.1254, 0.0473], ["Sb", 0.0964, 0.8575, 0.0496], ["Sb", 0.3743, 0.6506, 0.0509], ["Sb", 0.6138, 0.3801, 0.0425], ["Sb", 0.8793, 0.1295, 0.0511], ["Sb", 0.6284, 0.8752, 0.0461], ["Sb", 0.8823, 0.6352, 0.047], ["In", 0.9814, 0.2928, 0.0119], ["In", 0.2315, 0.9886, 0.0134], ["In", 0.0139, 0.7189, 0.9831], ["In", 0.2488, 0.5401, 0.9984], ["In", 0.4907, 0.2484, 0.9928], ["In", 0.7935, 0.9722, 0.0008], ["In", 0.4627, 0.7939, 0.9944], ["In", 0.7598, 0.5053, 0.0022], ["N", 0.6072, 0.272, 0.6279], ["O", 0.3703, 0.9121, 0.6828], ["Al", 0.3579, 0.7883, 0.7109], ["O", 0.7739, 0.8112, 0.7632], ["Al", 0.1634, 0.2282, 0.7842], ["Al", 0.2711, 0.3967, 0.832], ["Al", 0.4017, 0.5598, 0.6549], ["N", 0.9872, 0.9791, 0.643], ["Al", 0.5714, 0.793, 0.5259], ["O", 0.9282, 0.4678, 0.6978], ["Hf", 0.1001, 0.6166, 0.9019], ["O", 0.8835, 0.1205, 0.5258], ["Al", 0.2619, 0.7682, 0.5771], ["Hf", 0.4478, 0.8428, 0.8918], ["O", 0.5551, 0.4571, 0.7666], ["Hf", 0.4546, 0.299, 0.6409], ["Al", 0.3982, 0.1617, 0.5297], ["Hf", 0.4182, 0.5193, 0.7841], ["O", 0.0526, 0.1556, 0.7721], ["O", 0.0995, 0.8176, 0.927], ["O", 0.2538, 0.5282, 0.8241], ["Hf", 0.7905, 0.004, 0.5284], ["N", 0.6804, 0.7194, 0.6095], ["Hf", 0.0039, 0.8934, 0.5923], ["N", 0.7348, 0.7467, 0.8895], ["Hf", 0.6944, 0.357, 0.5935], ["Al", 0.7584, 0.4994, 0.8232], ["Al", 0.4588, 0.6145, 0.9347], ["O", 0.9506, 0.5401, 0.5584], ["O", 0.2925, 0.2526, 0.5255], ["O", 0.3765, 0.0548, 0.8024], ["O", 0.2362, 0.0233, 0.6467], ["Al", 0.1823, 0.0825, 0.5483], ["O", 0.1572, 0.3615, 0.8021], ["Hf", 0.6355, 0.1104, 0.6341], ["O", 0.5116, 0.9879, 0.8787], ["O", 0.9098, 0.3211, 0.5161], ["Al", 0.2425, 0.1926, 0.874], ["O", 0.2705, 0.2276, 0.7549], ["O", 0.9904, 0.9902, 0.8005], ["Al", 0.3306, 0.6032, 0.8578], ["O", 0.4861, 0.4469, 0.665], ["O", 0.6775, 0.0952, 0.4984], ["N", 0.6542, 0.0877, 0.6971], ["O", 0.0276, 0.7685, 0.6743], ["Al", 0.4761, 0.3675, 0.5509], ["Hf", 0.1684, 0.5095, 0.7592], ["O", 0.2824, 0.5059, 0.6589], ["O", 0.897, 0.0543, 0.9521], ["O", 0.4582, 0.8475, 0.5034], ["O", 0.5532, 0.6584, 0.9698], ["O", 0.0666, 0.5841, 0.6361], ["Hf", 0.3694, 0.0707, 0.6754], ["O", 0.3101, 0.5363, 0.7449], ["N", 0.4036, 0.3903, 0.8165], ["O", 0.4936, 0.2062, 0.7838], ["Al", 0.1921, 0.526, 0.6213], ["O", 0.8727, 0.6197, 0.6392], ["O", 0.8905, 0.5375, 0.8423], ["O", 0.0223, 0.2723, 0.8614], ["O", 0.4231, 0.6792, 0.6814], ["Al", 0.8803, 0.0525, 0.615], ["Al", 0.6672, 0.5104, 0.7432], ["O", 0.2233, 0.4248, 0.9488], ["Hf", 0.0755, 0.8887, 0.8753], ["O", 0.9273, 0.7192, 0.7893], ["O", 0.7749, 0.8577, 0.954], ["N", 0.9667, 0.1726, 0.6033], ["Hf", 0.2817, 0.9144, 0.7962], ["Al", 0.9802, 0.6287, 0.8208], ["O", 0.6306, 0.7892, 0.6909], ["Hf", 0.9997, 0.2159, 0.544], ["O", 0.3202, 0.6783, 0.5423], ["Hf", 0.802, 0.1349, 0.7049], ["Al", 0.1138, 0.7275, 0.6329], ["Hf", 0.8948, 0.8721, 0.8062], ["O", 0.6516, 0.9491, 0.6426], ["Al", 0.4707, 0.7532, 0.7998], ["Hf", 0.6597, 0.7473, 0.9434], ["O", 0.0061, 0.7386, 0.5936], ["O", 0.1703, 0.8823, 0.8304], ["N", 0.546, 0.8726, 0.9433], ["Al", 0.6746, 0.8657, 0.7925], ["Al", 0.7384, 0.0553, 0.8444], ["O", 0.4719, 0.7551, 0.7464], ["O", 0.1594, 0.38, 0.6269], ["O", 0.6971, 0.5656, 0.862], ["O", 0.1587, 0.8454, 0.611], ["Hf", 0.7966, 0.2629, 0.8032], ["N", 0.8455, 0.9427, 0.5821], ["O", 0.8463, 0.1396, 0.8348], ["Al", 0.3527, 0.5585, 0.5606], ["O", 0.8485, 0.4468, 0.9131], ["N", 0.103, 0.1292, 0.5066], ["N", 0.9318, 0.8513, 0.8627], ["O", 0.3671, 0.1486, 0.8796], ["Hf", 0.2004, 0.322, 0.6785], ["Al", 0.7858, 0.1165, 0.935], ["O", 0.7367, 0.1899, 0.7562], ["O", 0.2557, 0.3301, 0.8761], ["O", 0.2287, 0.7824, 0.6769], ["N", 0.508, 0.2443, 0.5306], ["O", 0.8833, 0.2636, 0.6899], ["O", 0.3337, 0.2365, 0.6729], ["O", 0.8525, 0.6671, 0.7126], ["O", 0.2196, 0.6652, 0.6089], ["Al", 0.3515, 0.4374, 0.9317], ["Al", 0.9593, 0.6126, 0.5992], ["N", 0.5842, 0.6549, 0.5284], ["O", 0.2667, 0.8601, 0.5354], ["O", 0.1236, 0.0547, 0.9786], ["O", 0.2043, 0.0102, 0.7607], ["O", 0.5422, 0.8618, 0.5713], ["O", 0.3057, 0.8617, 0.9864], ["O", 0.4412, 0.0951, 0.7267], ["O", 0.4121, 0.8519, 0.8277], ["Hf", 0.9734, 0.6027, 0.6883], ["O", 0.7893, 0.242, 0.9247], ["N", 0.0436, 0.0406, 0.8842], ["Al", 0.6363, 0.685, 0.8579], ["O", 0.0956, 0.3424, 0.5423], ["O", 0.8806, 0.9226, 0.4928], ["O", 0.5923, 0.4426, 0.5617], ["Hf", 0.0125, 0.129, 0.8377], ["O", 0.1775, 0.1616, 0.8305], ["O", 0.4715, 0.1159, 0.6382], ["Hf", 0.1206, 0.3445, 0.9166], ["Hf", 0.0992, 0.1021, 0.631], ["O", 0.3137, 0.0601, 0.549], ["N", 0.7605, 0.9235, 0.8292], ["Al", 0.2681, 0.8877, 0.6437], ["Hf", 0.7466, 0.6939, 0.6643], ["O", 0.709, 0.4135, 0.7037], ["Al", 0.6183, 0.477, 0.6709], ["Hf", 0.5956, 0.0963, 0.7524], ["O", 0.3078, 0.8867, 0.9015], ["Al", 0.3726, 0.1527, 0.7656], ["O", 0.8548, 0.3807, 0.9903], ["O", 0.3905, 0.7306, 0.9369], ["Hf", 0.2487, 0.7871, 0.9394], ["O", 0.9144, 0.3453, 0.7956], ["O", 0.2446, 0.6712, 0.8895], ["N", 0.6302, 0.5942, 0.7], ["O", 0.819, 0.835, 0.6713], ["O", 0.9594, 0.6462, 0.9291], ["N", 0.7928, 0.1329, 0.6421], ["N", 0.2685, 0.8042, 0.7538], ["O", 0.0903, 0.0044, 0.5716], ["O", 0.6313, 0.1014, 0.8179], ["Hf", 0.5927, 0.5992, 0.5848], ["Hf", 0.5941, 0.0175, 0.9323], ["Al", 0.8823, 0.2411, 0.6365], ["Hf", 0.1368, 0.7838, 0.7242], ["O", 0.1414, 0.4033, 0.721], ["O", 0.4207, 0.3239, 0.9389], ["O", 0.4901, 0.0484, 0.5286], ["O", 0.0464, 0.5323, 0.7958], ["O", 0.528, 0.242, 0.8637], ["Al", 0.8152, 0.6816, 0.7616], ["N", 0.3864, 0.3373, 0.5926], ["O", 0.0359, 0.9108, 0.7278], ["Al", 0.542, 0.6993, 0.7068], ["O", 0.8255, 0.3618, 0.6296], ["O", 0.7473, 0.6118, 0.9538], ["Hf", 0.8265, 0.5882, 0.9039], ["Hf", 0.6852, 0.8689, 0.5946], ["N", 0.6184, 0.9482, 0.7555], ["N", 0.0024, 0.277, 0.9489], ["Al", 0.6124, 0.1565, 0.54], ["Hf", 0.6991, 0.922, 0.7014], ["N", 0.7499, 0.5703, 0.7778], ["O", 0.5099, 0.1468, 0.9422], ["O", 0.1722, 0.1816, 0.5861], ["O", 0.6931, 0.0762, 0.9722], ["Hf", 0.8033, 0.8837, 0.8925], ["Hf", 0.0136, 0.4112, 0.8337], ["Al", 0.0731, 0.0206, 0.7602], ["Hf", 0.2313, 0.3312, 0.5736], ["N", 0.6988, 0.369, 0.8203], ["Hf", 0.5444, 0.3329, 0.813], ["O", 0.3498, 0.8547, 0.6033], ["O", 0.1606, 0.6503, 0.9637], ["O", 0.4421, 0.5846, 0.603], ["Hf", 0.484, 0.0985, 0.8407], ["O", 0.3953, 0.5279, 0.8954], ["Hf", 0.0408, 0.115, 0.9392], ["O", 0.7146, 0.2562, 0.5493], ["O", 0.1705, 0.1931, 0.9166], ["O", 0.2407, 0.4904, 0.5731], ["N", 0.4313, 0.636, 0.8219], ["O", 0.6972, 0.8569, 0.5266], ["Hf", 0.4033, 0.9273, 0.5528], ["Al", 0.8323, 0.3889, 0.6836], ["O", 0.85, 0.9926, 0.712], ["Al", 0.4533, 0.2273, 0.9068], ["N", 0.7252, 0.032, 0.8972], ["O", 0.0995, 0.6319, 0.728], ["Al", 0.9413, 0.8962, 0.6856], ["O", 0.4178, 0.4765, 0.5274], ["O", 0.6041, 0.7644, 0.8155], ["O", 0.116, 0.1994, 0.6741], ["O", 0.538, 0.6993, 0.8939], ["O", 0.6606, 0.0644, 0.5762], ["Al", 0.8694, 0.3362, 0.9404], ["O", 0.3941, 0.5242, 0.9679], ["O", 0.056, 0.6891, 0.8548], ["N", 0.078, 0.4713, 0.8846], ["O", 0.6728, 0.5015, 0.6247]]}, "structure_after_r2scan": {"lattice_angstrom": [[13.113, 0.0, 0.0], [0.0, 13.113, 0.0], [0.0, 0.0, 33.89]], "sites_fractional": [["In", 0.0131, 0.0025, 0.4727], ["In", 0.209, 0.2089, 0.4766], ["In", 0.0087, 0.4303, 0.5142], ["In", 0.3085, 0.7398, 0.4883], ["In", 0.5429, 0.022, 0.4689], ["In", 0.7858, 0.2387, 0.4899], ["In", 0.5291, 0.5216, 0.4892], ["In", 0.79, 0.7776, 0.4748], ["Sb", 0.1191, 0.3809, 0.4413], ["Sb", 0.3774, 0.1265, 0.431], ["Sb", 0.1435, 0.8557, 0.4388], ["Sb", 0.3905, 0.6087, 0.433], ["Sb", 0.6426, 0.3734, 0.4448], ["Sb", 0.8829, 0.1288, 0.4284], ["Sb", 0.6359, 0.8672, 0.4268], ["Sb", 0.8964, 0.61, 0.4448], ["In", 0.0064, 0.2598, 0.3854], ["In", 0.2475, 0.9934, 0.3873], ["In", 0.0004, 0.7463, 0.3903], ["In", 0.247, 0.4971, 0.3875], ["In", 0.51, 0.2626, 0.3896], ["In", 0.7555, 0.0048, 0.3833], ["In", 0.4959, 0.7461, 0.3843], ["In", 0.7556, 0.5055, 0.3916], ["Sb", 0.125, 0.125, 0.3386], ["Sb", 0.375, 0.375, 0.3386], ["Sb", 0.125, 0.625, 0.3386], ["Sb", 0.375, 0.875, 0.3386], ["Sb", 0.625, 0.125, 0.3386], ["Sb", 0.875, 0.375, 0.3386], ["Sb", 0.625, 0.625, 0.3386], ["Sb", 0.875, 0.875, 0.3386], ["In", 0.0, 0.0, 0.2902], ["In", 0.25, 0.25, 0.2902], ["In", 0.0, 0.5, 0.2902], ["In", 0.25, 0.75, 0.2902], ["In", 0.5, 0.0, 0.2902], ["In", 0.75, 0.25, 0.2902], ["In", 0.5, 0.5, 0.2902], ["In", 0.75, 0.75, 0.2902], ["Sb", 0.125, 0.375, 0.2418], ["Sb", 0.375, 0.125, 0.2418], ["Sb", 0.125, 0.875, 0.2418], ["Sb", 0.375, 0.625, 0.2418], ["Sb", 0.625, 0.375, 0.2418], ["Sb", 0.875, 0.125, 0.2418], ["Sb", 0.625, 0.875, 0.2418], ["Sb", 0.875, 0.625, 0.2418], ["In", 0.0, 0.25, 0.1935], ["In", 0.25, 0.0, 0.1935], ["In", 0.0, 0.75, 0.1935], ["In", 0.25, 0.5, 0.1935], ["In", 0.5, 0.25, 0.1935], ["In", 0.75, 0.0, 0.1935], ["In", 0.5, 0.75, 0.1935], ["In", 0.75, 0.5, 0.1935], ["Sb", 0.125, 0.125, 0.1451], ["Sb", 0.375, 0.375, 0.1451], ["Sb", 0.125, 0.625, 0.1451], ["Sb", 0.375, 0.875, 0.1451], ["Sb", 0.625, 0.125, 0.1451], ["Sb", 0.875, 0.375, 0.1451], ["Sb", 0.625, 0.625, 0.1451], ["Sb", 0.875, 0.875, 0.1451], ["In", 0.9977, 0.0007, 0.0979], ["In", 0.2513, 0.2496, 0.0961], ["In", 0.9992, 0.504, 0.0972], ["In", 0.2406, 0.7559, 0.0983], ["In", 0.5049, 0.9975, 0.0954], ["In", 0.7428, 0.2507, 0.0941], ["In", 0.494, 0.5036, 0.0942], ["In", 0.7489, 0.7508, 0.0964], ["Sb", 0.1312, 0.3867, 0.0496], ["Sb", 0.3662, 0.1143, 0.0455], ["Sb", 0.086, 0.844, 0.0509], ["Sb", 0.3682, 0.6412, 0.0509], ["Sb", 0.6079, 0.3697, 0.0415], ["Sb", 0.8726, 0.1188, 0.0498], ["Sb", 0.6224, 0.8652, 0.0464], ["Sb", 0.8802, 0.6295, 0.0453], ["In", 0.976, 0.2796, 0.0118], ["In", 0.2237, 0.9724, 0.0141], ["In", 0.0086, 0.7085, 0.9801], ["In", 0.2421, 0.5251, 0.9992], ["In", 0.4855, 0.2338, 0.9919], ["In", 0.7865, 0.9566, 0.0005], ["In", 0.4568, 0.7786, 0.9949], ["In", 0.757, 0.4911, 0.0034], ["N", 0.6068, 0.249, 0.6284], ["O", 0.3681, 0.8852, 0.683], ["Al", 0.3526, 0.7624, 0.7111], ["O", 0.7673, 0.7868, 0.7634], ["Al", 0.1559, 0.2044, 0.7839], ["Al", 0.2632, 0.374, 0.8323], ["Al", 0.3991, 0.535, 0.6555], ["N", 0.9844, 0.9528, 0.6436], ["Al", 0.5699, 0.7702, 0.5259], ["O", 0.9261, 0.4424, 0.7002], ["Hf", 0.0941, 0.5914, 0.9023], ["O", 0.8869, 0.097, 0.5274], ["Al", 0.2589, 0.7415, 0.5776], ["Hf", 0.4385, 0.821, 0.8921], ["O", 0.5473, 0.4338, 0.767], ["Hf", 0.4541, 0.2736, 0.6421], ["Al", 0.4013, 0.1331, 0.5361], ["Hf", 0.4115, 0.4975, 0.7847], ["O", 0.0454, 0.1318, 0.772], ["O", 0.0883, 0.8006, 0.9291], ["O", 0.2476, 0.5055, 0.8245], ["Hf", 0.7886, 0.9854, 0.529], ["N", 0.6792, 0.6951, 0.6097], ["Hf", 0.0024, 0.8686, 0.5924], ["N", 0.726, 0.7272, 0.8897], ["Hf", 0.6949, 0.3386, 0.596], ["Al", 0.7501, 0.4776, 0.8243], ["Al", 0.4523, 0.5961, 0.9361], ["O", 0.9536, 0.5128, 0.5593], ["O", 0.2945, 0.2199, 0.5293], ["O", 0.3681, 0.0305, 0.8023], ["O", 0.2332, 0.9966, 0.6476], ["Al", 0.1854, 0.0582, 0.5508], ["O", 0.1504, 0.3376, 0.8021], ["Hf", 0.6341, 0.0857, 0.6347], ["O", 0.5016, 0.9657, 0.8789], ["O", 0.9181, 0.2972, 0.517], ["Al", 0.2326, 0.1698, 0.8742], ["O", 0.2624, 0.2032, 0.7537], ["O", 0.9824, 0.9678, 0.8007], ["Al", 0.3238, 0.5813, 0.8585], ["O", 0.4839, 0.422, 0.6659], ["O", 0.6796, 0.0848, 0.4992], ["N", 0.6494, 0.062, 0.6974], ["O", 0.024, 0.7441, 0.6746], ["Al", 0.4767, 0.344, 0.5524], ["Hf", 0.1627, 0.4851, 0.7599], ["O", 0.2804, 0.4824, 0.6601], ["O", 0.8875, 0.035, 0.9524], ["O", 0.4531, 0.8137, 0.5048], ["O", 0.5463, 0.6417, 0.9709], ["O", 0.0644, 0.5578, 0.6371], ["Hf", 0.3671, 0.0448, 0.6748], ["O", 0.3037, 0.5138, 0.7455], ["N", 0.3956, 0.3676, 0.8165], ["O", 0.4837, 0.1823, 0.7838], ["Al", 0.1903, 0.5003, 0.6229], ["O", 0.871, 0.5946, 0.6396], ["O", 0.8826, 0.515, 0.8427], ["O", 0.0146, 0.249, 0.8616], ["O", 0.419, 0.6543, 0.6819], ["Al", 0.8783, 0.0285, 0.616], ["Al", 0.6609, 0.4864, 0.7445], ["O", 0.215, 0.4096, 0.9478], ["Hf", 0.0673, 0.867, 0.8758], ["O", 0.9213, 0.695, 0.7899], ["O", 0.7686, 0.8375, 0.9546], ["N", 0.9641, 0.1482, 0.6055], ["Hf", 0.2735, 0.8904, 0.7961], ["Al", 0.9736, 0.6045, 0.8215], ["O", 0.6269, 0.7638, 0.6906], ["Hf", 0.0031, 0.1906, 0.5465], ["O", 0.3142, 0.6508, 0.5426], ["Hf", 0.7967, 0.1092, 0.7062], ["Al", 0.1116, 0.7032, 0.6338], ["Hf", 0.889, 0.8483, 0.8059], ["O", 0.651, 0.9249, 0.6418], ["Al", 0.464, 0.7309, 0.8001], ["Hf", 0.6544, 0.7279, 0.9442], ["O", 0.0043, 0.7136, 0.5942], ["O", 0.1602, 0.8603, 0.8299], ["N", 0.5366, 0.8537, 0.9439], ["Al", 0.6686, 0.8422, 0.7926], ["Al", 0.7301, 0.0331, 0.8441], ["O", 0.4671, 0.731, 0.7468], ["O", 0.1607, 0.3509, 0.6295], ["O", 0.689, 0.5448, 0.863], ["O", 0.1564, 0.8207, 0.6114], ["Hf", 0.7874, 0.241, 0.8034], ["N", 0.844, 0.9203, 0.5821], ["O", 0.8374, 0.1182, 0.8353], ["Al", 0.3497, 0.5325, 0.5615], ["O", 0.8381, 0.4254, 0.913], ["N", 0.1077, 0.106, 0.5084], ["N", 0.9246, 0.8281, 0.8625], ["O", 0.3582, 0.1281, 0.8794], ["Hf", 0.1978, 0.2913, 0.6814], ["Al", 0.7761, 0.096, 0.9346], ["O", 0.7285, 0.1662, 0.7568], ["O", 0.2456, 0.3068, 0.8759], ["O", 0.2236, 0.7573, 0.6775], ["N", 0.5095, 0.2179, 0.5348], ["O", 0.8788, 0.238, 0.6924], ["O", 0.3322, 0.2093, 0.6733], ["O", 0.848, 0.6403, 0.7133], ["O", 0.216, 0.6396, 0.6097], ["Al", 0.345, 0.4207, 0.9331], ["Al", 0.9589, 0.587, 0.6], ["N", 0.5821, 0.6317, 0.5297], ["O", 0.2624, 0.8347, 0.5361], ["O", 0.1129, 0.0339, 0.9789], ["O", 0.1968, 0.9867, 0.7607], ["O", 0.5423, 0.8401, 0.5714], ["O", 0.2969, 0.8463, 0.9863], ["O", 0.434, 0.0687, 0.7268], ["O", 0.404, 0.8295, 0.8276], ["Hf", 0.9696, 0.5767, 0.6889], ["O", 0.7803, 0.2219, 0.9254], ["N", 0.035, 0.0188, 0.8842], ["Al", 0.6273, 0.6636, 0.8588], ["O", 0.1011, 0.3168, 0.5434], ["O", 0.8769, 0.908, 0.4912], ["O", 0.5911, 0.4209, 0.5637], ["Hf", 0.0043, 0.1068, 0.8376], ["O", 0.1696, 0.1383, 0.8303], ["O", 0.4715, 0.0901, 0.6385], ["Hf", 0.1141, 0.3237, 0.9169], ["Hf", 0.096, 0.075, 0.6324], ["O", 0.3156, 0.035, 0.5583], ["N", 0.7551, 0.9014, 0.829], ["Al", 0.2665, 0.8614, 0.6439], ["Hf", 0.7429, 0.667, 0.6648], ["O", 0.7051, 0.3894, 0.7053], ["Al", 0.6152, 0.4532, 0.6722], ["Hf", 0.5878, 0.0713, 0.7523], ["O", 0.2975, 0.864, 0.9008], ["Al", 0.3645, 0.1274, 0.765], ["O", 0.8483, 0.3652, 0.9901], ["O", 0.3811, 0.7105, 0.9382], ["Hf", 0.2406, 0.7679, 0.9405], ["O", 0.9053, 0.3219, 0.7958], ["O", 0.2368, 0.6491, 0.8897], ["N", 0.6254, 0.5702, 0.7012], ["O", 0.8158, 0.8084, 0.6721], ["O", 0.9538, 0.6224, 0.9295], ["N", 0.7912, 0.1075, 0.6441], ["N", 0.2626, 0.7792, 0.7539], ["O", 0.0887, 0.9814, 0.5729], ["O", 0.6214, 0.0766, 0.8181], ["Hf", 0.5897, 0.5767, 0.5853], ["Hf", 0.5836, 0.9983, 0.9323], ["Al", 0.8799, 0.2164, 0.6388], ["Hf", 0.1304, 0.7589, 0.7247], ["O", 0.1385, 0.377, 0.7222], ["O", 0.4136, 0.3064, 0.9384], ["O", 0.4748, 0.0184, 0.524], ["O", 0.0411, 0.5094, 0.7966], ["O", 0.5199, 0.2198, 0.8634], ["Al", 0.8095, 0.6574, 0.762], ["N", 0.3871, 0.3141, 0.5942], ["O", 0.0289, 0.8848, 0.7292], ["Al", 0.5376, 0.6757, 0.7072], ["O", 0.8245, 0.3381, 0.6324], ["O", 0.7413, 0.5927, 0.954], ["Hf", 0.8198, 0.5669, 0.904], ["Hf", 0.6857, 0.8436, 0.5942], ["N", 0.6142, 0.9243, 0.7552], ["N", 0.9944, 0.2578, 0.9492], ["Al", 0.6257, 0.149, 0.5421], ["Hf", 0.6948, 0.8967, 0.7013], ["N", 0.7419, 0.5483, 0.7789], ["O", 0.5004, 0.1282, 0.942], ["O", 0.1671, 0.1574, 0.5881], ["O", 0.6834, 0.057, 0.9718], ["Hf", 0.7963, 0.8632, 0.8922], ["Hf", 0.0065, 0.3872, 0.8335], ["Al", 0.0657, 0.9969, 0.7606], ["Hf", 0.2319, 0.3043, 0.5765], ["N", 0.6902, 0.3469, 0.821], ["Hf", 0.5358, 0.3088, 0.8129], ["O", 0.348, 0.8251, 0.604], ["O", 0.1534, 0.6332, 0.9644], ["O", 0.4388, 0.5597, 0.6036], ["Hf", 0.474, 0.076, 0.8409], ["O", 0.3893, 0.5099, 0.8969], ["Hf", 0.032, 0.0949, 0.9394], ["O", 0.7232, 0.2455, 0.5499], ["O", 0.162, 0.1708, 0.9172], ["O", 0.2387, 0.4634, 0.5749], ["N", 0.4243, 0.6141, 0.8226], ["O", 0.6962, 0.8346, 0.5265], ["Hf", 0.4011, 0.8989, 0.5528], ["Al", 0.8297, 0.3636, 0.6863], ["O", 0.8453, 0.9672, 0.7125], ["Al", 0.4437, 0.2083, 0.9063], ["N", 0.7154, 0.0103, 0.897], ["O", 0.0942, 0.607, 0.7285], ["Al", 0.9369, 0.8707, 0.686], ["O", 0.4164, 0.4512, 0.5282], ["O", 0.5966, 0.7436, 0.8165], ["O", 0.1121, 0.1703, 0.6763], ["O", 0.5292, 0.6794, 0.8948], ["O", 0.6631, 0.048, 0.5756], ["Al", 0.8606, 0.3164, 0.9407], ["O", 0.3873, 0.5061, 0.9698], ["O", 0.0478, 0.6649, 0.856], ["N", 0.0679, 0.4478, 0.8845], ["O", 0.6721, 0.4809, 0.6268]]}, "definitions": "The barrier for holes is the channel's valence edge less the insulator's, and that for electrons is the insulator's conduction edge less the channel's. By our own rule, the glass's valence edge passes over one filled level for every 20 anions, which in oxides usually puts it 0.2 to 0.7 eV under the highest, and with nitrogen can put it further. Its conduction edge passes over up to as many empty levels that are spread over fewer than ten atoms.", "notes_on_the_results": {"caveats": ["The channel has next to no gap in this calculation, and any that the real one has would lower the barrier for electrons."]}, "run_times": ["r²SCAN and HSE06 on the channel's crystal in our DFT code (8 atoms): 59 s on 16 vCPUs (AMD EPYC).", "melt, quench and vibrations of the glass with PET-MAD, 6 runs (114 atoms): 3,104 to 4,281 s each on 4 vCPUs (AMD EPYC).", "r²SCAN relaxation of the glass in our DFT code, 6 runs (114 atoms): 205 to 747 s each on 16 vCPUs (Intel Xeon).", "levels of the glass in our DFT code, once with HSE06 and twice with dielectric-dependent PBE0, 6 runs (114 atoms): 409 to 640 s each on 16 vCPUs (AMD EPYC).", "melt and quench of the insulator on the channel with PET-MAD, 10 runs (296 atoms): 1,260 to 3,901 s each on 16 vCPUs (AMD EPYC).", "r²SCAN relaxation of the stack in our DFT code, 10 runs (296 atoms): 622 to 1,046 s each on 16 vCPUs (AMD EPYC, Intel Xeon)."]}